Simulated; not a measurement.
{"formula": "ZrOS", "space_group": "P2_13", "property": "core-level shift in X-ray photoemission", "of": {"line": "O 1s", "reference": "IrO₂, in space group 136"}, "method": {"name": "r²SCAN without spin–orbit coupling, with a core electron taken out of one atom in a supercell of 48 atoms, and the valence electrons relaxed (ΔSCF). Our own script subtracts the reference crystal's result", "program": "VASP 6.6.1, with our DFT code and pydefect 0.10.1 for a charged supercell's images", "known_error": "In our tests on 16 lines of oxides with a gap, 11 shifts were 0.4 to 1.5 eV above the measured ones, by 1.1 on average, and the others, which were Ti's and those of the narrow-gap Bi₂O₂Se, were up to 0.8 below them."}, "notes": ["The hole leaves the supercell charged. The screening part includes a correction of +0.33 eV for its periodic images, with the electrons' permittivity of 7.0 that our DFT code gives in r²SCAN.", "Counted from the valence band's top, as the known error's measurements of such crystals are too, a shift tells as much of that top as of the atom's charge. Counted from the Fermi level, as most spectra are, the line would lie higher by up to that top's real distance from the conduction band. The top is r²SCAN's, whose error differs between kinds of state, so a small shift between two crystals with unlike tops may be the functional's.", "A positive shift is a higher binding energy than the reference's. The initial-state part is from the level's depth in the ground state, and the screening part is positive where the hole is screened less well than in the reference. Satellites, vibrations and surfaces are left out.", "The level's depth is from the crystal's own cell, and the screening part from two runs of the supercell with the same settings, with the hole and without. There the hole's atom is a species of its own, and the others may have softer PAW files.", "The reference was calculated at its measured structure.", "The remaining notes are on the crystal's structure and ground state.", "The gap in r²SCAN is typically 20 to 30% too narrow, by our tests."], "values": {"binding_energy_from_the_valence_band_top_eV": 528.91, "binding_energy_shift_eV": -1.09, "initial_state_part_eV": -2.15, "screening_part_eV": 1.06, "counted_from": "the valence band's top", "reference_counted_from": "the Fermi level"}, "structure": {"cell": {"a": 5.723}, "sites": [["Zr", "4a", 0.3212, 0.3212, 0.3212], ["O", "4a", 0.905, 0.905, 0.905], ["S", "4a", 0.5821, 0.5821, 0.5821]], "relaxed_in": "r²SCAN", "starting_structure": "a measured one from the Crystallography Open Database"}, "ground_state": {"method": "r²SCAN", "program": "our DFT code", "energy_above_hull_meV_per_atom": 0, "magnetic_order": "none"}, "notes_on_the_results": {"notes": ["The remaining notes are on the crystal's structure and ground state.", "An estimate puts this formula's other structure higher. It rests on a stored DFT result in our DFT code's r²SCAN+rVV10, shifted by a fit to the scale of our DFT code's r²SCAN. Only the shift depends on a structure that a learned potential relaxed."]}, "run_times": {"this_property": ["Our DFT code, r²SCAN DFPT permittivity and Born charges with their ground state (12 atoms, 5×5×5 k-mesh, 6×6×6 k-mesh for the field's response in a reduced basis): 94 s on 16 vCPUs (AMD EPYC).", "pydefect, image-charge correction: 2 s on 4 vCPUs (AMD EPYC).", "Its runs, timed or not, include those on its reference."]}}